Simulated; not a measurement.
{"material": "amorphous Si₈₁La₁₉ oxide", "family": "silicate glasses and oxynitrides", "design": {"base": "Si", "second": "La", "second_percent": 19, "third": null, "third_percent": 0, "fourth": null, "fourth_percent": 0, "nitrogen": 0}, "nominal_atomic_percent": {"La": 6.54, "O": 65.58, "Si": 27.88}, "method": "One cell of this glass, which learned potentials quenched from the melt and DFT then relaxed. One cell's values scatter about the glass's. Springs kept the hot anions from pairing. So fast a quench leaves more disorder than a real glass has, and the composition may really crystallise or unmix. VASP then calculated the cells in r²SCAN+rVV10 at one k-point, without spin. A cell counts as relaxed if no force is over 0.15 eV/Å. A learned potential proposes how the ions follow a strain or a field, and directions in which it slides are pinned. That can leave one cell's modulus a fifth too high. The moduli are Voigt's averages, an upper bound. Neighbours are counted within 1.32 times the cation's usual distance to its three nearest anions, and their means are over the cations. The mean bond length averages each kind of bond's median. The formation energy is from the elements' crystals and molecules, whose runs had their own cutoff and k-meshes, with no correction. The electrons' responses are plain r²SCAN's. The spectrum is of independent electrons on a finer mesh, with the empty bands raised by HSE06's shift. Tauc's line is fitted where α is 30,000 to 200,000 per cm, and no gap is given where it ends well below the cells' lowest transitions. The index is at 633 nm, from ε∞ in a finite field, with that spectrum's dispersion.", "check_against_measurements": {"summary": "Against measurements on dense films and bulk glasses of oxides and oxynitrides, this method's mean error, and its root-mean-square error in a change, were: density 1% low and 5% (45 cases); Young's modulus 18% low and 21% (29 cases); index 1% high and 3% (34 cases); dielectric constant κ 3% low and 37% (76 cases); Tauc gap 13% low and 23% (31 cases, and 1 with no value). Over amorphous materials of all sorts, they were 1% high and 2% for 50 bond lengths, and 1% high and 13% for 53 coordination numbers. No formation energy or thermal conductivity was compared.", "properties": {"density": {"bar": "met", "least_change_taken_as_resolved": "12%"}, "Young's modulus": {"bar": "missed, with an error in a change of 21% (23% among films), against a bar of 11% and 64% for predicting no change", "least_change_taken_as_resolved": "26%"}, "refractive index": {"bar": "missed, with an error in a change of 4.1% among films, against a bar of 3.5% and 19% for predicting no change", "least_change_taken_as_resolved": "7%"}, "dielectric constant κ": {"bar": "missed, with an error in a change of 37% (45% among films), against a bar of 15% and 90% for predicting no change", "least_change_taken_as_resolved": "57%"}, "Tauc gap": {"bar": "missed, with an error in a change of 23%, against a bar of 9% and 39% for predicting no change", "least_change_taken_as_resolved": "26%"}, "mean bond length": {"bar": "missed, with an error in a change of 2.7% among films, against a bar of 2% and 22% for predicting no change", "least_change_taken_as_resolved": "4%"}, "mean coordination number": {"bar": "missed, with an error in a change of 13% (15% among films), against a bar of 10% and 69% for predicting no change", "least_change_taken_as_resolved": "17%"}}}, "atoms_in_the_cell": {"La": 6, "O": 65, "Si": 28}, "density_g_per_cm3": 3.009, "youngs_modulus_gpa": 48.769, "mean_coordination": 4.441, "mean_bond_length_angstrom": 1.854, "formation_energy_ev_per_atom": -3.088, "bulk_modulus_gpa": 31.505, "shear_modulus_gpa": 19.633, "failures": [], "structure_from_the_learned_potential": {"cubic_cell_side_angstrom": 11.472, "positions_angstrom": {"La": [[4.276, 10.745, 3.75], [11.062, 1.771, 1.522], [11.352, 7.347, 6.016], [1.846, 10.442, 6.452], [9.543, 2.326, 9.286], [6.726, 7.602, 4.626]], "O": [[5.066, 2.256, 7.64], [7.158, 5.781, 3.544], [8.55, 1.369, 2.117], [2.508, 6.309, 4.882], [10.394, 4.096, 8.25], [11.406, 10.84, 10.572], [2.814, 3.78, 6.038], [4.73, 7.569, 3.647], [1.187, 7.871, 0.479], [4.287, 11.232, 8.197], [7.403, 2.835, 8.832], [0.431, 2.765, 6.542], [9.079, 2.669, 0.067], [8.793, 6.747, 9.02], [10.002, 6.605, 0.001], [2.621, 1.382, 6.998], [4.698, 10.445, 1.091], [2.798, 2.686, 11.128], [2.271, 7.183, 9.758], [1.825, 8.263, 7.396], [1.792, 0.431, 0.657], [8.291, 10.95, 6.691], [1.934, 0.773, 9.551], [8.453, 8.582, 10.923], [0.204, 2.434, 10.573], [11.148, 7.072, 2.416], [1.966, 11.119, 4.045], [8.637, 7.741, 1.957], [10.61, 8.515, 9.532], [0.139, 9.525, 4.903], [0.478, 9.62, 2.273], [4.83, 0.542, 10.693], [3.188, 8.942, 5.102], [6.245, 0.198, 2.418], [4.669, 5.738, 6.116], [5.321, 9.552, 10.139], [4.348, 7.201, 8.223], [4.102, 1.408, 1.635], [2.317, 5.798, 7.444], [2.212, 7.771, 2.882], [6.33, 8.45, 0.938], [7.314, 1.322, 5.239], [1.994, 3.257, 8.64], [9.387, 2.768, 6.292], [4.462, 0.406, 5.656], [5.597, 4.742, 8.362], [2.32, 9.774, 10.469], [11.02, 0.318, 3.218], [1.643, 2.568, 2.059], [10.872, 5.156, 5.827], [7.275, 3.73, 1.749], [6.761, 6.815, 7.159], [6.354, 10.053, 5.064], [9.293, 10.905, 9.118], [7.673, 8.954, 8.252], [9.073, 7.621, 6.418], [6.588, 1.579, 0.399], [9.375, 5.181, 2.233], [6.767, 11.338, 8.889], [8.361, 3.508, 4.081], [6.889, 3.642, 6.337], [3.825, 8.063, 0.249], [8.231, 10.304, 1.371], [8.405, 10.882, 3.917], [0.064, 10.373, 7.891]], "Si": [[7.817, 2.398, 1.007], [2.646, 1.865, 1.06], [3.075, 5.359, 6.066], [2.399, 8.223, 10.968], [3.212, 7.646, 4.154], [4.234, 1.002, 7.101], [7.856, 11.42, 2.498], [8.156, 7.508, 7.72], [7.981, 10.527, 8.216], [5.323, 0.599, 0.856], [1.692, 2.374, 9.968], [5.037, 9.125, 0.214], [10.627, 3.82, 6.694], [9.505, 7.555, 10.245], [0.893, 8.097, 2.045], [10.755, 10.131, 9.233], [0.481, 10.563, 3.637], [9.798, 6.612, 1.633], [1.535, 11.172, 10.69], [1.939, 2.856, 7.069], [5.276, 11.06, 9.492], [5.348, 6.104, 7.564], [7.981, 2.795, 5.478], [7.518, 11.163, 5.272], [2.693, 7.196, 8.207], [7.907, 8.789, 0.941], [7.99, 4.586, 2.931], [6.287, 3.331, 7.841]]}}, "structure_relaxed_by_dft": {"cubic_cell_side_angstrom": 11.364, "positions_angstrom": {"La": [[4.268, 10.572, 3.71], [10.999, 2.025, 1.585], [11.191, 7.214, 5.638], [1.755, 10.328, 6.415], [9.527, 2.44, 9.175], [6.592, 7.458, 4.689]], "O": [[5.01, 2.171, 7.645], [7.058, 5.714, 3.49], [8.51, 1.359, 2.044], [2.532, 6.185, 4.688], [10.39, 4.174, 8.055], [11.284, 10.837, 10.607], [2.873, 3.688, 5.888], [4.674, 7.664, 3.52], [1.118, 7.772, 0.508], [4.185, 11.026, 8.1], [7.34, 2.858, 8.802], [0.463, 2.726, 6.388], [9.014, 2.739, 0.044], [8.83, 6.635, 8.931], [9.975, 6.498, 0.049], [2.607, 1.312, 6.883], [4.617, 10.313, 1.094], [2.872, 2.728, 11.01], [2.108, 7.103, 9.628], [1.556, 8.09, 7.256], [1.836, 0.509, 0.715], [8.317, 10.828, 6.643], [1.941, 0.801, 9.497], [8.322, 8.385, 10.835], [0.268, 2.542, 10.49], [11.038, 7.0, 2.517], [1.968, 10.965, 3.969], [8.561, 7.618, 1.994], [10.548, 8.505, 9.564], [0.046, 9.509, 4.817], [0.315, 9.602, 2.198], [4.749, 0.487, 10.582], [3.179, 8.798, 5.199], [6.224, 0.159, 2.381], [4.657, 5.737, 6.027], [5.277, 9.388, 10.053], [4.173, 7.168, 8.114], [4.143, 1.439, 1.64], [2.264, 5.684, 7.265], [2.127, 7.903, 2.927], [6.242, 8.321, 0.989], [7.215, 1.267, 5.238], [2.04, 3.237, 8.496], [9.288, 2.704, 6.26], [4.524, 0.386, 5.579], [5.413, 4.679, 8.319], [2.26, 9.688, 10.412], [10.953, 0.486, 3.196], [1.735, 2.704, 2.061], [10.732, 5.02, 5.511], [7.148, 3.666, 1.715], [6.671, 6.738, 7.227], [6.383, 9.875, 5.032], [9.172, 10.856, 9.143], [7.708, 8.847, 8.196], [8.943, 7.438, 6.288], [6.571, 1.494, 0.318], [9.307, 5.05, 2.242], [6.653, 11.196, 8.739], [8.237, 3.43, 4.055], [6.784, 3.607, 6.314], [3.741, 7.913, 0.232], [8.191, 10.161, 1.347], [8.409, 10.802, 3.88], [0.085, 10.436, 7.949]], "Si": [[7.748, 2.372, 0.945], [2.702, 1.937, 1.072], [3.08, 5.274, 5.911], [2.308, 8.115, 10.857], [3.185, 7.613, 4.114], [4.217, 0.928, 7.025], [7.842, 11.3, 2.454], [8.125, 7.386, 7.665], [7.938, 10.431, 8.162], [5.291, 0.561, 0.838], [1.75, 2.413, 9.867], [4.957, 8.973, 0.236], [10.549, 3.778, 6.512], [9.474, 7.458, 10.185], [0.815, 8.092, 2.047], [10.65, 10.121, 9.269], [0.436, 10.546, 3.564], [9.722, 6.501, 1.671], [1.531, 11.121, 10.662], [1.965, 2.801, 6.933], [5.19, 10.884, 9.387], [5.226, 6.067, 7.545], [7.868, 2.738, 5.462], [7.516, 11.02, 5.238], [2.508, 7.088, 8.069], [7.819, 8.645, 0.963], [7.875, 4.501, 2.903], [6.184, 3.294, 7.825]]}}, "run_times": ["melt and quench on the learned potential PET-MAD-S 1.6 (with VASP's single points, to correct its pressure), 6 runs (96 to 104 atoms): 3,174 to 5,737 s each on 4 vCPUs (AMD EPYC, Intel Xeon).", "r²SCAN+rVV10 relaxation in VASP, 6 runs (96 to 104 atoms): 253 to 920 s each on 16 vCPUs (AMD EPYC).", "r²SCAN response to a field in VASP, 4 runs (96 to 104 atoms): 1,295 to 2,227 s each on 16 vCPUs (AMD EPYC).", "r²SCAN response to a field in VASP (again, by damped steps, as the Born charges had missed their sum rule), 2 runs (99 atoms): 2,414 to 3,061 s each on 16 vCPUs (AMD EPYC).", "r²SCAN+rVV10 force constants in VASP, 4 runs (96 to 104 atoms): 592 to 886 s each on 16 vCPUs (AMD EPYC).", "r²SCAN+rVV10 elastic constants in VASP, 6 runs (96 to 104 atoms): 725 to 1,534 s each on 16 vCPUs (AMD EPYC, Intel Xeon).", "HSE06 levels in VASP, 4 runs (96 to 104 atoms): 158 to 246 s each on 16 vCPUs (AMD EPYC, Intel Xeon).", "r²SCAN optical spectrum in VASP, 4 runs (96 to 104 atoms): 501 to 967 s each on 16 vCPUs (AMD EPYC)."]}